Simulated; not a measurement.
{"formula": "Ca6PdZn5", "space_group": "Cmmm", "property": "optical response and colour of a metal", "method": {"name": "r²SCAN", "program": "dft", "known_error": "In our tests on 21 metals, its reflectance near 633 nm missed the measured one by 4 percentage points in the median, but by 19 to 28 in copper, TiN and AuAl₂, and in an earlier test by 38 in VN."}, "notes": ["The spectrum is that of independent particles, without local fields or spin–orbit coupling. The free electrons' damping isn't calculated, but taken as 0.1 eV. The transitions between bands are smeared by 0.1 eV, and their lifetimes, which would smooth peaks and dips, are left out.", "A reflectance is a flat surface's at normal incidence, and the colour is that of its mirror reflection in daylight. They and ε are means over polarisations. The film is free-standing and has that mean ε, and the sunlight is AM1.5G. The sphere is far smaller than the wavelength, and a value for a range is a mean over photon energy. The dip is the lowest clear local minimum from 390 to 750 nm, and its place is only rough.", "The lowest plasmon is taken as the first energy at which ε₁ rises through zero with an ε₂ under 2, or under 5 if that zero is sharp. The strongest peak of energy loss can lie far higher. Over 8 eV ε₁ often grazes zero, so the plasmon can be many eV wide, and another zero could have counted. Its energy hasn't been tested against measurement."], "structure": {"cell": {"a": 5.128, "b": 15.378, "c": 7.252}, "sites": [["Ca", "4k", 0, 0, 0.2429], ["Ca", "8n", 0, 0.3365, 0.2469], ["Pd", "2b", 0.5, 0, 0], ["Zn", "2c", 0.5, 0, 0.5], ["Zn", "4i", 0, 0.1719, 0], ["Zn", "4j", 0, 0.1674, 0.5]], "relaxed_in": "r²SCAN", "starting_structure": "a calculated one from the Alexandria database"}, "values": {"unscreened_plasma_energy_of_free_electrons_eV": 5.36, "least_unscreened_plasma_energy_over_polarisations_eV": 5.2, "polarisation_of_plasmon_and_onset": "none, as they are those of the mean ε", "lowest_plasmon_eV": 9.8, "interband_onset_eV": null, "reflectance_percent": {"450 nm": 47, "550 nm": 46, "633 nm": 60, "650 nm": 65}, "permittivity_at_633_nm": {"ε1": -5.0, "ε2": 4.8}, "dip_in_reflectance": {"wavelength_nm": 510, "reflectance_percent": 42}, "interband_ε2": {"0.5 eV": 42, "0.75 eV": 15, "1 eV": 7.9, "1.25 eV": 5.5, "1.5 eV": 4.3, "2 eV": 4.7, "3 eV": 7.0, "5 eV": 4.3}, "plasmonic_quality_−ε1/ε2_at_633_nm": 1.0, "colour_CIELAB": {"L*": 74, "a*": 9, "b*": 1, "C*": 9}, "sunlight_absorbed_by_an_opaque_piece_percent": 29, "daylight_through_a_10_nm_film_percent": 52, "width_of_hyperbolic_range_eV": 0.0, "absorption_of_a_small_sphere_in_water_um2_per_um3": {"400 to 700 nm": 36, "700 to 1350 nm": 4.9}, "mean_interband_ε2_from_800_to_2500_nm": 12}, "ground_state": {"method": "r²SCAN", "program": "dft", "energy_above_hull_meV_per_atom": 55, "magnetic_order": "none"}, "notes_on_the_results": {"notes": ["The free electrons' plasma energy is 5.36 eV (5.5 along a, 5.2 along b and 5.4 along c). With the transitions between bands, the lowest plasmon lies at 9.80 eV, where the mean ε₁ rises through zero and ε₂, with the free electrons' part, is 0.73.", "Up to 8 eV, the mean ε₂ of the transitions between bands has local peaks of 8.2 at 2.7 eV and 2.5 at 7.7 eV. It is already over 1 at 0.3 eV, the lowest energy that is looked at, so no onset is given. A clear window, in which it stays under 1 just above the plasmon, is looked for only where the plasmon lies under 5 eV.", "At 633 nm, depending on the polarisation, it reflects 61% along a, 63% along b and 57% along c, a contrast of 6 points.", "Between 0.5 and 5 eV, a small sphere of it in water absorbs with its most prominent peak at 2.00 eV, where its cross-section for each volume is 42 μm² per μm³ and ε is −4.1 + 4.5i for the polarisation that absorbs most. By 5 eV that cross-section has risen further, to 103. The sphere's plasmon needs ε₁ near −3.5 and a small ε₂."]}, "run_times": {"this_property": ["r²SCAN single point with independent-particle optics (12 atoms, 192 k-points, 96-point k-mesh for the optics, 186 bands, k·p interpolation between the k-points): 2.5 min on 4 vCPUs (AMD EPYC)."]}}